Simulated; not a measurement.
{"formula": "FeO", "space_group": "C2/c", "property": "surface energy and band edges", "of": {"face": "(1 0 -1)", "termination": "FeO, with FeO at 2.23 Å beneath it as cut"}, "method": {"name": "r²SCAN+U (U = 2.5 eV on Fe) on a slab, with HSE06 for the band edges that are marked so", "program": "dft", "known_error": "Magnets with a gap are untested, and on ten faces of other crystals ionisation energies were on average 0.8 eV too low in r²SCAN and 0.4 eV off in HSE06, and up to 1.7 and 1.1 too low. No slab in those tests had a U."}, "notes": ["Those differ slightly, which adds to the error of any difference between the runs, and can by itself fail a check.", "The slab was started in the crystal's magnetic order, and no other was tried at the face.", "The band edges are the crystal's own, and leave out the face's states in the gap.", "The moments are sizes, for each element's outermost atoms, however deep those lie. Each is within a sphere whose radius is about 0.4 of its atom's shortest bond, so a change in that bond at the face changes the value by that alone.", "The cut breaks 21.7 Fe–O (2.24 Å) bonds per nm², for the two new faces together.", "In the slab's middle, the orbitals that have a U started from the crystal's own filling. Near its faces they went on from a thinner slab's, which had started from that too. The free atoms were slightly shaken. The outer ions' other fillings weren't searched, and one may lie lower.", "The slab is bare and stoichiometric. A learned potential (PET-OMat) chose its cut and starting positions, from which r²SCAN+U relaxed it, with its middle held. A reconstruction may have been missed.", "The remaining notes are on the crystal's structure and ground state.", "In our tests on oxides, the gap in r²SCAN with a U missed measured ones by 0.5 eV on average, and was about as often too wide as too narrow.", "r²SCAN+U can choose the wrong magnetic order, or give one to a crystal that really has none.", "With a U, an order of the d orbitals can distort a crystal far more than it really does."], "caution": "Some of these results are doubtful; see the notes after them.", "structure": {"cell": {"a": 5.416, "b": 3.06, "c": 5.362, "beta": 112.07}, "sites": [["Fe", "4c", 0.25, 0.25, 0], ["O", "4e", 0, 0.2037, 0.25]], "relaxed_in": "r²SCAN+U (U = 2.5 eV on Fe)", "starting_structure": "a calculated one from the Materials Project", "slab": {"atoms": 40, "thickness_A": 22.3, "surface_cell": {"a": 3.06, "b": 6.02, "gamma": 90.0}}}, "values": {"surface_energy_J_per_m2": 0.75, "ionisation_energy_eV": 4.17, "electron_affinity_eV": 2.38, "ionisation_energy_hse06_eV": 4.24, "electron_affinity_hse06_eV": 2.0, "gap_at_face_eV": 1.69, "empty_surface_states_below_conduction_bottom_eV": 0.1, "tensile_surface_stress_averaged_over_directions_N_per_m": 2.4, "outer_atoms_move_out_from_slab_middle_A": {"O": 0.0, "Fe": -0.03}, "moment_within_spheres_of_topmost_atoms_μB": {"Fe": 3.32}, "their_moment_within_spheres_in_the_crystal_μB": {"Fe": 3.39}}, "ground_state": {"method": "r²SCAN+U", "program": "dft", "energy_above_hull_meV_per_atom": 10, "magnetic_order": "antiferromagnetic"}, "notes_on_the_results": {"notes": ["In HSE06 the crystal and the slab may have their open shells in different states, so its band edges are less sure.", "The remaining notes are on the crystal's structure and ground state.", "The crystal's relaxation began in space group C2/m with 4 atoms in the primitive cell, and didn't keep that symmetry.", "The lowest calculated mixture of competing phases rests on the fitted energy of Fe, with which that metal's compounds are usually off by 0.1 eV for each of its atoms, and seldom by over 0.3. Alloys and other metal-rich compounds of Fe are left out in r²SCAN+U, and one of them might lower the mixture."]}, "run_times": {"this_property": ["The learned potential PET-OMat, first guess at the structure, which DFT may not use (8 atoms): 9 s on 4 vCPUs (Intel Xeon).", "The learned potential PET-OMat, screening and relaxations of candidate slabs, 3 runs (at most 96 atoms): from 31 s (1 face) to 2.5 min (14 faces) on 16 vCPUs (AMD EPYC), summing to 3.7 min.", "r²SCAN+U relaxation in a fixed cell, 8 runs (spin-polarised): from 17 s (8 atoms, 160 k-points, 5 steps) to 2.6 min (64 atoms, 9 k-points, cell with vacuum, 6 steps) on 16 vCPUs (AMD EPYC), summing to 8.6 min.", "r²SCAN+U single point, 4 runs (spin-polarised): from 9 s (8 atoms, 160 k-points) to 31 s (24 atoms, 8 k-points, cell with vacuum) on 4 vCPUs (AMD EPYC), summing to 63 s.", "r²SCAN+U single point, 8 runs (spin-polarised, cell with vacuum): from 15 s (40 atoms, 4 k-points) to 88 s (64 atoms, 16 k-points) on 16 vCPUs, summing to 6.2 min.", "r²SCAN+U single point with band energies, 3 runs (spin-polarised, cell with vacuum): from 1.8 min (40 atoms, 28 k-points, bands at 38 k-points) to 2.8 min (64 atoms, 16 k-points, bands at 20 k-points) on 16 vCPUs (AMD EPYC), summing to 6.8 min.", "r²SCAN+U single point with band energies (8 atoms, 84 k-points, bands at 1 k-point, spin-polarised): 9 s on 4 vCPUs (AMD EPYC).", "HSE06 single point with band energies (8 atoms, 84 k-points, bands at 1 k-point, spin-polarised): 14 s on 16 vCPUs (AMD EPYC).", "PBEsol+U single point, 2 runs (8 atoms, 45 k-points, spin-polarised): 3 to 5 s each on 4 vCPUs (AMD EPYC 9R45).", "PBEsol+U search for the lowest filling of the orbitals (8 atoms, 45 k-points, spin-polarised, light settings): 3 s on 4 vCPUs (AMD EPYC).", "HSE06 single point with band energies (8 atoms, 84 k-points, bands at 1 k-point, spin-polarised): 65 s on 16 vCPUs (AMD EPYC).", "HSE06 single point, with its SCF unconverged, 3 runs (spin-polarised, cell with vacuum): from 82 s (24 atoms, 8 k-points) to 4.9 min (40 atoms, 4 k-points) on 16 vCPUs (AMD EPYC), summing to 10 min.", "HSE06 single point, 3 runs (spin-polarised, cell with vacuum): from 10 min (24 atoms, 8 k-points) to 45 min (40 atoms, 4 k-points) on 16 vCPUs (AMD EPYC), summing to 97 min.", "r²SCAN+U relaxation in a fixed cell, with its SCF unconverged (40 atoms, 9 k-points, spin-polarised, cell with vacuum): 5.3 min on 16 vCPUs (AMD EPYC).", "r²SCAN+U relaxation in a fixed cell (40 atoms, 9 k-points, spin-polarised, cell with vacuum, 6 steps): 28 min on 16 vCPUs (AMD EPYC).", "Together these used 45 vCPU-hours.", "These runs were for 3 cuts of its faces together."]}}